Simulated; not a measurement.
{"material": "amorphous Ge₄₉Se₄₀Te₁₁", "family": "selector and phase-change alloys", "design": {"base": "Ge", "second": "Te", "second_percent": 11, "third": "Se", "third_percent": 40, "fourth": null, "fourth_percent": 0}, "nominal_atomic_percent": {"Ge": 49.0, "Se": 40.0, "Te": 11.0}, "method": "One cell of this glass, which learned potentials quenched from the melt and DFT then relaxed. One cell's values scatter about the glass's. The melts were cooled under a load, which was chosen to bring six trial glasses near their measured densities. So fast a quench leaves more disorder than a real glass has, and the composition may really crystallise or unmix. VASP then calculated the cells in r²SCAN+rVV10 at one k-point, without spin. A cell counts as relaxed if no force is over 0.15 eV/Å. A learned potential proposes how the ions follow a strain or a field, and directions in which it slides are pinned. That can leave one cell's modulus a fifth too high. The moduli are Voigt's averages, an upper bound. Neighbours are counted within 0.4 Å of the sum of their covalent radii but not across four-membered rings, and their means are over the atoms. The mean bond length averages each kind of bond's median. The formation energy is from the elements' crystals and molecules, whose runs had their own cutoff and k-meshes, with no correction. The electrons' responses are plain r²SCAN's. The spectrum is of independent electrons on a finer mesh, with the empty bands raised by HSE06's shift. Tauc's line is fitted where α is 100,000 to 400,000 per cm. The index is at 1550 nm, from that spectrum alone. The index leaves out the defects' absorption, below the Tauc gap or under 0.25 eV in r²SCAN. A nearly gapless cell's index can be a fifth from the others'.", "check_against_measurements": {"summary": "Against measurements on chalcogenide films and glasses, this method's mean error, and its root-mean-square error in a change, were: density 3% low and 4% (32 cases, and 1 with no value); Young's modulus 14% low and 20% (32 cases); index 7% high and 11% (18 cases); dielectric constant κ 4% high and 24% (8 cases, and 2 with no value); Tauc gap 22% low and 29% (27 cases). Over amorphous materials of all sorts, they were 1% high and 2% for 50 bond lengths, and 1% high and 13% for 53 coordination numbers. Between like materials the Tauc gap did no better than predicting no change. There were too few cases to judge dielectric constant κ. No formation energy or thermal conductivity was compared.", "properties": {"density": {"bar": "met", "least_change_taken_as_resolved": "10%"}, "Young's modulus": {"bar": "missed, with an error in a change of 20%, against a bar of 13% and 44% for predicting no change", "least_change_taken_as_resolved": "22%"}, "refractive index": {"bar": "missed, with an error in a change of 11%, against a bar of 3.5% and 22% for predicting no change", "least_change_taken_as_resolved": "13%"}, "mean bond length": {"bar": "missed, with an error in a change of 2.7% among films, against a bar of 2% and 22% for predicting no change", "least_change_taken_as_resolved": "4%"}, "mean coordination number": {"bar": "missed, with an error in a change of 13% (15% among films), against a bar of 10% and 69% for predicting no change", "least_change_taken_as_resolved": "17%"}}, "failed": {"Tauc gap, between like materials": "an error in a change of 29%, against a bar of 9% and 24% for predicting no change"}}, "atoms_in_the_cell": {"Ge": 49, "Se": 40, "Te": 11}, "density_g_per_cm3": 4.929, "youngs_modulus_gpa": 29.101, "mean_coordination": 3.06, "mean_bond_length_angstrom": 2.559, "formation_energy_ev_per_atom": -0.081, "bulk_modulus_gpa": 21.62, "shear_modulus_gpa": 11.406, "failures": [], "structure_from_the_learned_potential": {"cubic_cell_side_angstrom": 13.918, "positions_angstrom": {"Ge": [[9.652, 8.203, 11.436], [10.336, 5.951, 1.502], [8.374, 13.737, 6.406], [3.615, 1.701, 7.372], [1.62, 11.918, 1.736], [1.977, 8.092, 8.126], [4.074, 12.388, 7.784], [1.368, 3.481, 5.639], [0.446, 0.951, 10.749], [9.195, 9.943, 4.423], [6.444, 5.797, 8.746], [13.407, 8.99, 4.299], [7.878, 7.862, 3.872], [7.809, 1.471, 0.88], [4.454, 13.773, 0.785], [11.795, 12.396, 7.686], [12.719, 6.984, 13.031], [13.693, 9.242, 0.51], [7.171, 4.37, 5.024], [6.317, 2.183, 10.998], [12.021, 1.401, 4.91], [9.085, 0.607, 9.033], [4.316, 3.978, 1.073], [2.517, 2.627, 13.813], [12.157, 12.248, 2.426], [5.878, 8.503, 0.126], [6.875, 4.446, 2.525], [12.763, 8.724, 8.995], [4.761, 7.009, 6.044], [12.392, 1.932, 7.567], [1.809, 11.462, 10.557], [0.503, 6.085, 3.0], [3.525, 9.655, 13.644], [3.955, 8.373, 9.784], [10.942, 3.869, 4.999], [5.096, 5.597, 12.159], [4.133, 2.634, 9.8], [12.456, 4.208, 10.584], [0.47, 3.949, 13.291], [5.168, 12.178, 4.207], [10.557, 8.913, 7.984], [7.094, 13.841, 4.206], [9.574, 11.133, 8.178], [8.479, 13.072, 10.985], [8.77, 4.226, 8.032], [0.112, 2.262, 2.512], [6.38, 12.098, 1.164], [9.681, 10.493, 13.462], [10.209, 10.718, 2.164]], "Se": [[0.413, 5.631, 11.564], [12.099, 9.032, 11.277], [5.499, 7.352, 3.844], [2.448, 7.344, 5.871], [2.135, 13.719, 8.058], [3.422, 13.321, 3.083], [6.478, 7.463, 11.79], [2.853, 1.519, 11.614], [5.678, 0.2, 7.654], [7.999, 11.01, 6.249], [11.224, 4.141, 7.601], [13.913, 6.739, 8.414], [9.987, 12.867, 12.825], [0.581, 1.181, 4.821], [1.237, 0.838, 0.801], [4.181, 10.958, 9.774], [12.817, 2.357, 12.339], [5.918, 8.094, 7.815], [6.299, 3.649, 12.963], [3.547, 6.073, 13.856], [11.879, 8.76, 2.308], [9.47, 7.143, 9.138], [8.388, 13.141, 2.188], [8.076, 10.886, 10.013], [3.982, 5.098, 10.046], [11.512, 0.389, 9.362], [11.787, 0.718, 2.385], [6.294, 13.846, 11.762], [4.107, 10.9, 5.941], [3.13, 12.047, 13.38], [8.226, 2.546, 6.256], [11.047, 8.779, 5.607], [5.294, 4.698, 6.646], [7.119, 10.661, 13.285], [13.141, 11.681, 0.27], [13.28, 4.946, 4.968], [5.9, 10.408, 2.77], [13.09, 4.972, 1.113], [10.785, 13.27, 5.567], [8.251, 7.359, 1.575]], "Te": [[13.87, 11.65, 4.292], [10.282, 5.735, 12.666], [2.153, 9.185, 2.005], [1.762, 8.993, 11.767], [0.544, 3.002, 8.932], [0.653, 10.426, 8.077], [2.504, 4.256, 3.206], [9.356, 3.386, 2.18], [5.848, 1.874, 2.821], [8.95, 6.193, 5.567], [8.847, 2.87, 10.458]]}}, "structure_relaxed_by_dft": {"cubic_cell_side_angstrom": 13.987, "positions_angstrom": {"Ge": [[9.938, 9.045, 11.682], [10.507, 5.942, 1.598], [8.667, 13.823, 6.521], [3.542, 1.824, 7.504], [1.463, 11.909, 1.553], [2.028, 8.098, 8.138], [4.112, 12.533, 7.777], [1.354, 3.397, 5.815], [0.427, 0.975, 10.872], [8.778, 10.347, 4.289], [7.314, 6.35, 8.977], [13.21, 8.889, 4.165], [7.861, 7.988, 3.81], [7.779, 1.339, 0.864], [4.433, 13.934, 0.971], [11.922, 12.337, 8.244], [13.287, 6.688, 13.619], [13.611, 9.38, 0.029], [7.279, 4.528, 4.631], [6.228, 2.212, 11.036], [11.988, 1.197, 5.083], [9.129, 0.452, 9.128], [4.543, 4.147, 1.255], [2.799, 2.297, 0.172], [12.069, 12.229, 2.299], [5.785, 8.567, 0.117], [7.086, 4.753, 2.123], [12.771, 8.939, 8.909], [4.961, 6.846, 6.078], [12.353, 1.896, 7.711], [1.789, 11.426, 10.495], [0.71, 5.877, 3.151], [3.48, 9.729, 13.584], [4.068, 8.421, 9.737], [11.039, 3.764, 5.025], [5.103, 5.62, 12.184], [4.032, 2.705, 9.942], [12.576, 4.306, 10.856], [0.717, 3.689, 13.5], [5.116, 12.256, 4.241], [10.542, 8.944, 7.843], [7.056, 13.975, 4.346], [9.626, 11.153, 8.453], [8.428, 13.203, 11.193], [8.566, 4.238, 7.651], [0.043, 2.152, 2.72], [6.331, 12.194, 1.224], [9.708, 10.819, 13.627], [10.215, 10.575, 2.123]], "Se": [[0.612, 5.48, 11.82], [12.206, 9.961, 11.004], [5.484, 7.37, 3.82], [2.57, 6.973, 6.062], [2.148, 13.833, 8.091], [3.278, 13.29, 3.115], [6.496, 7.504, 11.862], [2.818, 1.458, 11.726], [5.615, 0.353, 7.472], [7.791, 11.572, 7.004], [11.121, 4.083, 7.611], [13.962, 6.888, 8.7], [9.932, 13.185, 13.037], [0.479, 1.059, 5.042], [1.043, 0.749, 0.927], [4.213, 11.062, 9.731], [12.912, 2.336, 12.509], [6.322, 8.166, 7.531], [6.359, 3.699, 12.977], [3.652, 6.176, 13.967], [11.919, 8.734, 1.975], [9.673, 7.094, 9.129], [8.32, 13.185, 2.272], [8.309, 10.848, 10.455], [3.971, 5.129, 10.137], [11.511, 0.435, 9.648], [11.692, 0.613, 2.57], [6.184, 13.921, 11.782], [4.101, 10.972, 5.997], [3.021, 12.093, 13.37], [8.268, 2.607, 5.756], [10.827, 9.196, 5.45], [5.5, 4.549, 6.303], [7.138, 10.761, 13.432], [13.108, 11.95, 0.138], [13.41, 4.93, 5.131], [5.791, 10.46, 2.773], [13.283, 4.724, 1.299], [11.057, 13.016, 5.929], [8.178, 7.038, 1.549]], "Te": [[13.838, 11.508, 4.089], [10.769, 6.147, 12.867], [1.896, 9.081, 1.663], [1.948, 8.862, 11.557], [0.448, 3.034, 9.014], [0.695, 10.462, 7.91], [2.508, 3.819, 3.255], [9.383, 3.336, 1.925], [5.806, 1.807, 2.779], [9.175, 6.245, 5.278], [8.652, 2.881, 10.171]]}}, "run_times": ["melt and quench on a learned NEP in LAMMPS, and an anneal on PET-MAD-S 1.6, 6 runs (100 atoms): 1,473 to 1,800 s each on 4 vCPUs (AMD EPYC).", "r²SCAN+rVV10 relaxation in VASP, 6 runs (100 atoms): 490 to 1,274 s each on 16 vCPUs (AMD EPYC, Intel Xeon).", "r²SCAN response to a field in VASP, 4 runs (100 atoms): 2,149 to 3,060 s each on 16 vCPUs (AMD EPYC, Intel Xeon).", "r²SCAN+rVV10 force constants in VASP, 4 runs (100 atoms): 420 to 930 s each on 16 vCPUs (AMD EPYC, Intel Xeon).", "r²SCAN+rVV10 elastic constants in VASP, 6 runs (100 atoms): 598 to 1,309 s each on 16 vCPUs (AMD EPYC, Intel Xeon).", "HSE06 levels in VASP, 4 runs (100 atoms): 163 to 210 s each on 16 vCPUs (AMD EPYC).", "r²SCAN optical spectrum in VASP, 4 runs (100 atoms): 392 to 1,023 s each on 16 vCPUs (AMD EPYC)."]}